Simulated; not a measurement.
{"formula": "CrSbTe4", "space_group": "C2/m", "property": "electric field gradients and quadrupole couplings", "method": {"name": "r²SCAN+rVV10", "program": "dft", "known_error": "In our tests on 74 crystals, none a known magnet or with a U, 83 quadrupole couplings lay typically 10% from the measured ones, but small ones can be far off, and in four salts with nearly degenerate d orbitals Fe's Mössbauer splittings were mostly 1.6 to 3 times too large."}, "notes": ["The gradients are for atoms at rest. Vzz is the tensor's principal value of largest size. A coupling is the size of eQVzz/h, for the isotope's tabulated quadrupole moment Q (Stone, IAEA, INDC(NDS)-0833, 2021). A site's number counts its element's sites in the structure's order.", "Spin–orbit coupling is left out, which can move the gradients at and beside Sb and Te. In our tests it moved some heavy elements' by next to nothing, and Bi's in Bi₂Se₃ by over half.", "The gradients are those of the magnetic state, whose order, uneven filling of the orbitals or slight distortion can give a site a gradient or an asymmetry that the structure's symmetry forbids. Where it makes a site's atoms differ, the largest is given. An NQR line leaves out the hyperfine field of that order, which would split it.", "The remaining notes are on the crystal's structure and ground state.", "r²SCAN+rVV10 can give a metal moments that are too large, or that the real one lacks, and can choose the wrong order."], "caution": "Some of these results are doubtful; see the notes after them.", "values": {"sites": {"Cr": {"Vzz_1e21_V_per_m2": 1.57, "asymmetry": 0.08, "isotope": "53Cr", "quadrupole_coupling_size_MHz": 5.7, "highest_NQR_line_MHz": 2.85}, "Sb": {"Vzz_1e21_V_per_m2": 4.52, "asymmetry": 0.03, "Vzz_axis": "at 85° to its shortest bond (to Te)", "isotope": "121Sb", "quadrupole_coupling_size_MHz": 59.3, "highest_NQR_line_MHz": 17.8}, "Te1": {"Vzz_1e21_V_per_m2": -18.0, "asymmetry": 0.97}, "Te2": {"Vzz_1e21_V_per_m2": 31.2, "asymmetry": 0.25}}}, "structure": {"cell": {"a": 13.633, "b": 4.036, "c": 7.264, "beta": 119.93}, "sites": [["Cr", "2a", 0, 0, 0], ["Sb", "2d", 0, 0.5, 0.5], ["Te", "4i", 0.1409, 0, 0.8303], ["Te", "4i", 0.3727, 0, 0.7314]], "relaxed_in": "r²SCAN+rVV10", "starting_structure": "a calculated one from the Alexandria database"}, "ground_state": {"method": "r²SCAN+rVV10", "program": "dft", "energy_above_hull_meV_per_atom": 41, "magnetic_order": "antiferromagnetic"}, "notes_on_the_results": {"notes": ["By Löwdin's projections, Sb's p orbital along the axis of Vzz holds 0.94 electrons, and the two across it 0.97 each on average. These counts move charge from anions to cations, so they compare only between sites with like neighbours, and to about 0.03 electron. In our tests an imbalance of under 0.2 electron followed the gradient poorly.", "At Cr, Te1 and Te2, a coarser mesh of k-points may change the gradient by up to a quarter, or by 0.04 × 10²¹ V/m² where it is small.", "Where the asymmetry is near 1, Vzz's sign and axis say little."]}, "run_times": {"this_property": ["r²SCAN+rVV10 single point with electric field gradients, 2 runs (12 atoms, spin-polarised): 35 s (252 k-points) and 64 s (528 k-points) on 16 vCPUs (AMD EPYC).", "r²SCAN+rVV10 single point (12 atoms, 240 k-points, spin-polarised): 53 s on 16 vCPUs (AMD EPYC).", "Together these used 41 vCPU-minutes."]}}